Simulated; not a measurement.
{"formula": "LiNb3O8", "space_group": "C2/c", "property": "spin–orbit splittings at the band edges", "method": {"name": "r²SCAN with spin–orbit coupling", "program": "dft", "known_error": "In our tests on 11 semiconductors with no atom heavier than tellurium, r²SCAN's split-off energies were typically 5% under the measured ones (in Carrier and Wei, arXiv:cond-mat/0403409), while its gaps are usually too narrow, and its spin splittings have had only one test against measurement (Sakano et al., arXiv:1205.3005)."}, "notes": ["The bands, and so the gap, were made self-consistent with spin–orbit coupling, with no atom moved.", "The crystal has an inversion, which with time reversal keeps every level twofold, so no band's spins are split.", "Coordinates of k are in the reciprocal axes of the conventional cell.", "The remaining notes are on the crystal's structure and ground state.", "In a wide-gap oxide of Ti, V, Nb, Ta, Mo or W, the gap in r²SCAN is typically 0 to 15% below the measured edge of absorption, by our tests."], "values": {"r²SCAN_gap_without_the_coupling_eV": 3.37, "r²SCAN_gap_with_the_coupling_eV": 3.37, "valence_top_at": "Γ", "conduction_bottom_at": "near k = (0.08, 0, −0.25)", "valence_spin_splitting_meV": 0, "valence_spin_splitting_coefficient_α_eV_Å": 0, "conduction_spin_splitting_meV": 0, "conduction_spin_splitting_coefficient_α_eV_Å": 0}, "measured": ["Measured on LiNb3O8 (P21/c): band gap 3.76 eV (powder, diffuse reflectance).", "Measured on LiNb3O8 (P21/c): band gap 3.89 eV (powder, optical absorption edge).", "Measured on LiNb3O8 (P21/c): band gap 3.71 eV (powder, diffuse reflectance)."], "structure": {"cell": {"a": 9.47, "b": 11.601, "c": 5.021, "beta": 90.96}, "sites": [["Li", "4e", 0, 0.1607, 0.25], ["Nb", "4e", 0, 0.6622, 0.25], ["Nb", "8f", 0.237, 0.0908, 0.7494], ["O", "8f", 0.1154, 0.197, 0.6016], ["O", "8f", 0.1182, 0.3202, 0.074], ["O", "8f", 0.1311, 0.4363, 0.5779], ["O", "8f", 0.1469, 0.0493, 0.0656]], "relaxed_in": "r²SCAN", "starting_structure": "a guess, made by putting other elements into another crystal's structure, and relaxing or resizing it with learned potentials"}, "ground_state": {"method": "r²SCAN", "program": "dft", "energy_above_hull_meV_per_atom": 0, "magnetic_order": "none"}, "notes_on_the_results": {"notes": ["Without the coupling, neither edge is a threefold level that lies clear of the other bands, so no split-off energy is given."]}, "run_times": {"this_property": ["r²SCAN+SOC single point with band energies (24 atoms, 36 k-points, with a search for the band edges over many further k-points): 23 s on 16 vCPUs (AMD EPYC)."]}}